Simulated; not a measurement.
{"formula": "BiTeCl", "space_group": "P6_3mc", "property": "an insulator's gap by GW with its levels iterated, and r²SCAN's screening held", "method": {"name": "evGW₀, starting from the crystal as relaxed in r²SCAN+rVV10", "program": "VASP 6.6.1; our DFT code", "as_run": ["evGW₀, by VASP on top of our DFT code's G₀W₀, on the structure that r²SCAN+rVV10 relaxed in our DFT code, without spin–orbit coupling or phonons. The levels in G are iterated, while the orbitals and the screening stay r²SCAN's."], "by_quantity": ["band gap, least direct gap: evGW₀"], "in_general": "The quasiparticle levels are put back into the Green's function until they reproduce themselves, while the orbitals and the screening stay r²SCAN's. That suits s and p semiconductors, and fails where r²SCAN's bands are poor. Spin–orbit coupling and phonons are left out. On nine simple solids it missed measured gaps, with phonons' effect removed, by 0.1 eV on average and 0.4 at worst. Our DFT code calculates the first step and VASP the further cycles. Our own scripts extrapolate the first step in plane waves and k-points, add the cycles' change, and interpolate onto denser bands."}, "notes": ["evGW₀, by VASP on top of our DFT code's G₀W₀, on the structure that r²SCAN+rVV10 relaxed in our DFT code, without spin–orbit coupling or phonons. The levels in G are iterated, while the orbitals and the screening stay r²SCAN's."], "values": {"band_gap_by_evGW₀_in_eV": 2.17, "least_direct_gap_by_evGW₀_in_eV": 2.21}, "structure": {"cell": {"a": 4.257, "c": 12.628}, "sites": [["Bi", "2b", "1/3", "2/3", 0], ["Te", "2b", "1/3", "2/3", 0.3619], ["Cl", "2a", 0, 0, 0.1324]], "relaxed_in": "r²SCAN+rVV10", "starting_structure": "a calculated one from the Materials Project"}, "notes_on_the_results": {"notes": ["Band gap by evGW₀: 2.17 eV, indirect, from a point near k = (0.04, 0.03, 0) to Γ. At their nearest, the two edges' k-points lie 0.10 Å⁻¹ apart. The least direct gap is 2.21 eV, at Γ. Here k is in the reciprocal axes of the conventional cell.", "Between the two edge states r²SCAN gives a gap of 1.54 eV, one step of GW from it gives 2.09 and evGW₀ gives 2.17.", "One step keeps only the share Z of the correction, 0.77 at the top and 0.79 at the bottom, and iterating the levels restores part of the rest.", "Convergence: the first step is our DFT code's, extrapolated in its k-mesh and basis, with a remainder that is fitted to higher cutoffs in small cells. What the cycles add to it is VASP's, on 9 k-points with the screening cut off at 100 eV. The numerical error is about ±0.08 eV, its largest part from the first step's extrapolations.", "Spin–orbit coupling narrows r²SCAN's gap by 0.92 eV, which isn't included."], "on_the_method": {"caveats": ["The numerical error is about ±0.08 eV, its largest part from the first step's extrapolations."], "uncertainty_of_the_calculation": {"band gap": "0.08 eV"}}}, "run_times": {"this_calculation": ["Our DFT code, G₀W₀@r²SCAN quasiparticle energies with their ground state, 6 runs (6 atoms): from 9 s (4 k-points, 530 bands, 105 eV screening cutoff) to 78 s (4 k-points, 1,932 bands, 260 eV screening cutoff) on 4 vCPUs (AMD EPYC), summing to 3.4 min.", "Our DFT code, r²SCAN+rVV10 single point with band energies, 2 runs (6 atoms, 54 k-points): 4 s (bands at 2 k-points) and 6 s (bands at 4 k-points) on 4 vCPUs (AMD EPYC).", "Our DFT code, r²SCAN single point, 2 runs (6 atoms): 6 s (54 k-points) and 10 s (243 k-points) on 4 vCPUs (AMD EPYC).", "Our DFT code, r²SCAN single point with band energies, 5 runs (6 atoms, 54 k-points): from 4 s (bands at 3 k-points) to 11 s (bands at 48 k-points) on 4 vCPUs (AMD EPYC), summing to 40 s.", "Our DFT code, r²SCAN+SOC single point with band energies (6 atoms, 54 k-points, with a search for the band edges over many further k-points): 7 s on 16 vCPUs (AMD EPYC)."]}}